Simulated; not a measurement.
{"formula": "GeAsTe3", "space_group": "P2_1/m", "property": "optical response and colour of a metal", "method": {"name": "r²SCAN+rVV10", "program": "dft", "known_error": "In our tests on 21 metals, its reflectance near 633 nm missed the measured one by 4 percentage points in the median, but by 19 to 28 in copper, TiN and AuAl₂, and in an earlier test by 38 in VN."}, "notes": ["The spectrum is that of independent particles, without local fields or spin–orbit coupling. The free electrons' damping isn't calculated, but taken as 0.1 eV. The transitions between bands are smeared by 0.1 eV, and their lifetimes, which would smooth peaks and dips, are left out.", "A reflectance is a flat surface's at normal incidence, and the colour is that of its mirror reflection in daylight. They and ε are means over polarisations. The film is free-standing and has that mean ε, and the sunlight is AM1.5G. The sphere is far smaller than the wavelength, and a value for a range is a mean over photon energy.", "The lowest plasmon is taken as the first energy at which ε₁ rises through zero with an ε₂ under 2, or under 5 if that zero is sharp. The strongest peak of energy loss can lie far higher. Over 8 eV ε₁ often grazes zero, so the plasmon can be many eV wide, and another zero could have counted. Its energy hasn't been tested against measurement."], "caution": "The crystal's structure or ground state is in some doubt; see the notes after the results.", "values": {"unscreened_plasma_energy_of_free_electrons_eV": 2.81, "least_unscreened_plasma_energy_over_polarisations_eV": 1.79, "polarisation_of_plasmon_and_onset": "in the direction in which the crystal conducts best", "lowest_plasmon_eV": 17.35, "interband_onset_eV": null, "reflectance_percent": {"450 nm": 62, "550 nm": 58, "633 nm": 56, "650 nm": 56}, "permittivity_at_633_nm": {"ε1": 14, "ε2": 30}, "interband_ε2": {"0.5 eV": 29, "0.75 eV": 25, "1 eV": 18, "1.25 eV": 19, "1.5 eV": 22, "2 eV": 30, "3 eV": 23, "5 eV": 7.2}, "colour_CIELAB": {"L*": 81, "a*": -1, "b*": -4, "C*": 4}, "sunlight_absorbed_by_an_opaque_piece_percent": 45, "daylight_through_a_10_nm_film_percent": 14, "width_of_hyperbolic_range_eV": 0.0, "absorption_of_a_small_sphere_in_water_um2_per_um3": {"400 to 700 nm": 8.4, "700 to 1350 nm": 3.2}, "mean_interband_ε2_from_800_to_2500_nm": 22}, "structure": {"cell": {"a": 7.128, "b": 3.934, "c": 10.529, "beta": 103.98}, "sites": [["Ge", "2e", 0.2267, 0.25, 0.0036], ["As", "2e", 0.3803, 0.25, 0.3507], ["Te", "2e", 0.5157, 0.25, 0.8295], ["Te", "2e", 0.7468, 0.25, 0.495], ["Te", "2e", 0.9672, 0.25, 0.1656]], "relaxed_in": "r²SCAN+rVV10", "starting_structure": "a calculated one from the Alexandria database"}, "ground_state": {"method": "r²SCAN+rVV10", "program": "dft", "energy_above_hull_meV_per_atom": 52, "magnetic_order": "none"}, "notes_on_the_results": {"notes": ["The free electrons' plasma energy is 2.81 eV (3.8 along b, 2.5 at 52° from a and 1.8 at 38° from c). The plasmon is given for light polarised in the direction in which the crystal conducts best. That polarisation's ε₁ first rises through zero at 0.97 eV, but with an ε₂ of 24 that is too damped to count as a plasmon. The lowest zero that is sharp, or has little loss, is the plasmon at 17.35 eV.", "Up to 8 eV, the mean ε₂ of the transitions between bands has local peaks of 30 at 0.5 eV and 31 at 2.3 eV. For light polarised in the direction in which the crystal conducts best, the ε₂ of the transitions between bands is already over 1 at 0.3 eV, the lowest energy that is looked at, so no onset is given. A clear window, in which it stays under 1 just above the plasmon, is looked for only where the plasmon lies under 5 eV.", "At 633 nm, by axis, ε is 3.9 + 32i along b, 17 + 36i at 50° from c and 21 + 22i at 36° from a. Depending on the polarisation, the reflectance runs from 48 to 61%, a contrast of 13 points.", "The absorption of a small sphere of it in water has no strong, clear peak between 0.5 and 5 eV, but rises to 74 μm² per μm³ by 5 eV. The sphere's plasmon needs ε₁ near −3.5 and a small ε₂.", "From 2.24 eV to 2.93 eV, ε₁ is negative for one polarisation and positive for another, and that is the widest of several such stretches. But to count as hyperbolic it has to be larger in size than ε₂ in both, and no such range is 0.05 eV wide. Within that stretch it comes nearest at 2.70 eV, where ε is −7.4 + 20i along b and 13 + 35i at 11° from a.", "The remaining notes are on the crystal's structure and ground state.", "Another structure of this formula, one built by analogy with a form of SnGeTe₃, in space group P-31m, whose strongest bonds, judged by their lengths, form layers, lies 37 meV per atom below the crystal."]}, "run_times": {"this_property": ["r²SCAN+rVV10 single point with independent-particle optics (10 atoms, 224 k-points, 78 empty bands): 12 min on 16 vCPUs (AMD EPYC)."]}}